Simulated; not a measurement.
{"formula": "Sb", "space_group": "Pmma", "property": "Mössbauer parameters", "of": {"nucleus": "121Sb"}, "method": {"name": "r²SCAN+rVV10", "program": "dft", "known_error": "In our tests its isomer shifts missed 16 measured ones by 0.5 mm/s on average, and its quadrupole couplings missed 83 measured ones of various elements, three of them Sb's, by 10% in the median."}, "notes": ["The parameters are for atoms at rest. Velocities are for the γ ray of 37.13 keV. The coupling is eQVzz, for the ground level's tabulated quadrupole moment Q of −543 mb (Stone, IAEA, INDC(NDS)-0833, 2021). A site's number counts its element's sites in the structure's order.", "The isomer shift is against InSb, from the density at the nucleus by a straight line that is fitted to the measured shifts of 16 sites. In our tests that line put InSb itself at +0.47 mm/s, and not at zero. How well it ranks similar crystals hasn't been tested.", "Spin–orbit coupling is left out, which can move the gradients at and beside Sb. In our tests it moved some heavy elements' by next to nothing, and Bi's in Bi₂Se₃ by over half."], "caution": "Some of these results are doubtful; see the notes after them.", "structure": {"cell": {"a": 4.326, "b": 9.251, "c": 4.473}, "sites": [["Sb", "2e", 0.25, 0, 0.2196], ["Sb", "4k", 0.25, 0.3302, 0.2781]], "relaxed_in": "r²SCAN+rVV10", "starting_structure": "a calculated one from the Alexandria database"}, "values": {"sites": {"Sb1": {"isomer_shift_mm_per_s": -2.5, "quadrupole_coupling_mm_per_s": 1.1, "Vzz_1e21_V_per_m2": -2.51, "asymmetry": 0.45, "Vzz_axis": "along c"}, "Sb2": {"isomer_shift_mm_per_s": -2.63, "quadrupole_coupling_mm_per_s": 1.12, "Vzz_1e21_V_per_m2": -2.56, "asymmetry": 0.06, "Vzz_axis": "at 51° to its shortest bond (to Sb)"}}, "mean_isomer_shift_mm_per_s": -2.59}, "ground_state": {"method": "r²SCAN+rVV10", "program": "dft", "energy_above_hull_meV_per_atom": 39, "magnetic_order": "none"}, "notes_on_the_results": {"notes": ["At Sb1, a coarser mesh of k-points changes the quadrupole coupling by 0.10 mm/s.", "At Sb2, a coarser mesh of k-points changes the quadrupole coupling by 0.06 mm/s.", "By Löwdin's projections, Sb1's valence shell holds 1.77 s and 3.18 p electrons, of which the p orbital along the axis of Vzz holds 1.09 electrons, and the two across it 1.05 each on average; Sb2's valence shell holds 1.78 s and 3.19 p electrons, of which the p orbital along the axis of Vzz holds 1.08 electrons, and the two across it 1.05 each on average. These counts move charge from anions to cations, so they compare only between sites with like neighbours, and to about 0.03 electron. In our tests an imbalance of under 0.2 electron followed the gradient poorly. In a few test crystals an s electron was worth about −19 mm/s of shift, and a p electron +1.", "The remaining notes are on the crystal's structure and ground state.", "The crystal's relaxation began in space group Pmmn with 12 atoms in the primitive cell, and ended within 0.03 Å of the higher symmetry of space group Pmma.", "Another structure of this formula, a measured one (COD 9009655) in space group R-3m, whose strongest bonds, judged by their lengths, form layers, lies 38 meV per atom below the crystal."]}, "run_times": {"this_property": ["r²SCAN+rVV10 single point with electric field gradients, 2 runs (6 atoms): 8 s (1,000 k-points) and 13 s (2,184 k-points) on 16 vCPUs (AMD EPYC).", "r²SCAN+rVV10 single point (6 atoms, 504 k-points): 23 s on 4 vCPUs (AMD EPYC).", "Together these used 7.1 vCPU-minutes."]}}